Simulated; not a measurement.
{"title": "Os dissolved in hexagonal MoC", "series": ["Guests in hexagonal MoC, between the sites", "Guests in hexagonal MoC, on the C site", "Guests in hexagonal MoC, on the Mo site", "Os in conducting carbides, between the sites", "Os in conducting carbides, on a metal's site", "Os in conducting carbides, on a non-metal's site"], "method": "Plane-wave PAW DFT in our DFT code, in a neutral periodic cell of the ideal crystal, of fixed size, at 0 K, with no zero-point energy or spin–orbit coupling. The learned potential PET-OMat-S 1.0 proposed starting structures, and gives none of the values. r²SCAN relaxed them with quicker settings: a 2×2×2 k-mesh, a smearing of 0.2 eV, coarser grids, larger cores for a host's late metals, and plane waves that fade out around 390 eV. r²SCAN's energies are single points at those structures, on a 6×6×6 mesh (interpolated from a coarser one) with that cutoff at 570 eV and a search for lower electronic and magnetic states, and are extrapolated from a smearing of 0.1 eV to none. PBEsol, RPBE and optB86b-vdW gave single points on the coarse mesh, with spin only where r²SCAN has moments and with those structures stretched to each one's own lattice, and take r²SCAN's correction for the mesh.", "definitions": "A solution energy is that of putting one guest atom in the crystal, and is positive where that costs energy. The guest comes from hexagonal close-packed Os. A removed host atom goes to a reservoir at either of two limits. Each is where the host meets that pure element (body-centred cubic Mo; diamond) or, if that comes first, where the other element's vacancies cost nothing. Each method has its own limits, which are named as in r²SCAN. These are outer bounds, which ignore antisites, the host's other compounds and any that the guest would form. A relaxation volume is by how much the defect would swell the crystal at a fixed shape (which the bulk modulus also assumes), from the cell's pressure. The strain energy is roughly what that swelling would take off the solution energy, and hasn't been taken off. A route's highest saddle includes the making of any vacancy, and so is its activation energy in equilibrium, along its easiest direction. Routes and sites that aren't listed aren't compared, and may be lower.", "known_errors": "These solution energies haven't been checked against measurements. Interstitials' barriers in compounds haven't been checked against measurements. In compounds, activation energies were on average 51% off the measured ones, and 9 of 10 were too high. That misses our mark for the values. In tests, a final mesh 1.6 times as dense moved 9 solution energies by 0.03 eV on average (0.9% of their size, and 0.06 eV at most). Cells of twice the size moved 15 solution energies by 0.05 eV on average (1.4% of their size, and 0.19 eV at most). VASP in our DFT code's place moved 9 solution energies by 0.01 eV on average (0.3% of their size, and 0.03 eV at most).", "doubts": ["Some of these results are doubtful; see the notes after them."], "host": {"name": "hexagonal MoC", "structure": "WC type", "space_group": "P-6m2 (187)", "r²SCAN lattice constants, Å": [2.912, 2.912, 2.817], "r²SCAN bulk modulus, GPa": 365, "supercell": "128 sites, at least 11.27 Å from their images", "formation energy, eV per atom": {"r²SCAN": -0.21, "PBEsol": -0.22, "RPBE": -0.18, "optB86b-vdW": -0.22}, "r²SCAN mean Bader charges, e": {"Mo": 1.34, "C": -1.34}, "r²SCAN chemical potentials, in eV from the pure elements'": {"Mo-rich": {"Mo": 0.0, "C": -0.43}, "C-rich": {"Mo": -0.43, "C": 0.0}}}, "sites": {"on the Mo site": {"solution energy, eV": {"against pure Mo": {"r²SCAN": 0.82, "PBEsol": 0.79, "RPBE": 0.81, "optB86b-vdW": 0.85}, "Mo-rich": {"r²SCAN": 0.82, "PBEsol": 0.79, "RPBE": 0.81, "optB86b-vdW": 0.85}, "C-rich": {"r²SCAN": 0.39, "PBEsol": 0.34, "RPBE": 0.44, "optB86b-vdW": 0.4}}, "agreement": "r²SCAN, PBEsol, RPBE and optB86b-vdW put its value against pure Mo from 0.79 to 0.85 eV, a spread of 7% of r²SCAN's value.", "in r²SCAN": {"guest's nearest atoms' distances, Å": {"C": [2.17, 2.17, 2.17, 2.17, 2.17, 2.17], "Mo": [2.82, 2.82]}, "guest's Bader charge, e": 0.66, "guest's Bader volume, Å³": 13.2, "guest's moment, μB": 0.0, "relaxation volume, Å³": -1.3, "those distances in the perfect crystal, Å": {"C": [2.19, 2.19, 2.19, 2.19, 2.19, 2.19], "Mo": [2.82, 2.82]}, "guest's distance from the site, Å": 0.0, "largest move of a host atom, Å": 0.03, "strain energy of the fixed cell, eV": 0.0, "atoms around the guest (x y z from it, Å)": "C -1.45 -0.84 -1.38; C 1.45 -0.84 -1.38; C -1.45 -0.84 1.39; C 0.00 1.67 1.39; C 0.00 1.67 -1.38; C 1.45 -0.84 1.38; Mo 0.00 0.00 -2.82; Mo 0.00 0.00 2.82; Mo 1.45 2.52 0.00; Mo -1.45 2.52 0.00; Mo 1.46 -2.52 0.00; Mo -1.45 -2.52 0.00; Mo -2.91 0.00 0.00; Mo 2.91 0.00 0.00"}}, "on the C site": {"solution energy, eV": {"against pure C": {"r²SCAN": 7.42, "PBEsol": 7.6, "RPBE": 7.17, "optB86b-vdW": 7.41}, "Mo-rich": {"r²SCAN": 6.99, "PBEsol": 7.15, "RPBE": 6.8, "optB86b-vdW": 6.96}, "C-rich": {"r²SCAN": 7.42, "PBEsol": 7.6, "RPBE": 7.17, "optB86b-vdW": 7.41}}, "agreement": "r²SCAN, PBEsol, RPBE and optB86b-vdW put its value against pure C from 7.17 to 7.60 eV, a spread of 6% of r²SCAN's value.", "in r²SCAN": {"guest's nearest atoms' distances, Å": {"C": [2.2, 2.2], "Mo": [2.32, 2.32, 2.32, 2.32, 2.82, 2.82]}, "guest's Bader charge, e": -0.61, "guest's Bader volume, Å³": 15.5, "guest's moment, μB": 0.0, "relaxation volume, Å³": 16.0, "those distances in the perfect crystal, Å": {"Mo": [2.19, 2.19, 2.19, 2.19, 2.19, 2.19], "C": [2.82, 2.82]}, "guest's distance from the site, Å": 0.94, "largest move of a host atom, Å": 0.29, "strain energy of the fixed cell, eV": 0.22, "atoms around the guest (x y z from it, Å)": "C -1.49 1.62 0.00; C 1.49 1.62 0.00; Mo -1.70 -0.10 -1.57; Mo 1.70 -0.10 -1.57; Mo -1.70 -0.10 1.57; Mo 1.70 -0.10 1.57; Mo 0.00 2.44 -1.42; Mo 0.00 2.44 1.42; Mo 0.00 -2.56 -1.42; Mo 0.00 -2.56 1.42; C 0.00 -0.95 -2.85; C 0.00 -0.95 2.85; C -3.00 -0.95 0.00; C 3.01 -0.95 0.00"}}, "added, as an interstitial": {"solution energy, eV": {"r²SCAN": 9.7, "PBEsol": 9.52, "RPBE": 9.34, "optB86b-vdW": 9.53}, "agreement": "r²SCAN, PBEsol, RPBE and optB86b-vdW put it from 9.34 to 9.70 eV, a spread of 4% of r²SCAN's value.", "in r²SCAN": {"form": "The guest is on a site of Mo, 0.39 Å from its centre. Empty or shared site: C (2.6 Å from the guest). An atom of Mo (2.3 Å from the guest) lies off the sites, 2.22 Å from an atom of C. An atom of C (4.1 Å from the guest) lies off the sites, 1.58 Å from an atom of C.", "guest's nearest atoms' distances, Å": {"C": [2.02, 2.09, 2.18, 2.29, 2.33], "Mo": [2.33]}, "guest's Bader charge, e": 0.42, "guest's Bader volume, Å³": 13.3, "guest's moment, μB": 0.0, "relaxation volume, Å³": 18.3, "atoms around the guest (x y z from it, Å)": "C -1.22 -0.97 1.28; C 0.29 1.65 1.25; C -1.20 -0.91 -1.58; C 0.30 1.62 -1.59; C 1.78 -0.88 1.20; Mo 1.78 -0.04 -1.50; Mo -2.64 -0.07 -0.18; Mo 0.32 -0.07 2.65; Mo -1.15 2.47 -0.18; Mo -1.14 -2.59 -0.19; Mo 1.78 2.46 -0.18; Mo 1.77 -2.57 -0.15; Mo 0.14 -0.06 -3.16; C -2.60 1.63 1.23; C -2.60 1.63 -1.60", "strain energy of the fixed cell, eV": 0.29}}}, "compared": {"Mo-rich": {"lowest of these sites": {"r²SCAN": "Mo site", "PBEsol": "Mo site", "RPBE": "Mo site", "optB86b-vdW": "Mo site"}, "each route's highest saddle over the guest on its lowest site, eV": {"as an interstitial": {"r²SCAN": 10.38, "PBEsol": 10.64, "RPBE": 10.02, "optB86b-vdW": 10.31}, "by Mo vacancies": {"r²SCAN": 9.09, "PBEsol": 9.55, "RPBE": 8.59, "optB86b-vdW": 9.24}, "by C vacancies": {"r²SCAN": 9.79, "PBEsol": 9.78, "RPBE": 9.14, "optB86b-vdW": 9.55}}, "lowest of these routes": {"r²SCAN": "by Mo vacancies", "PBEsol": "by Mo vacancies", "RPBE": "by Mo vacancies", "optB86b-vdW": "by Mo vacancies"}}, "C-rich": {"lowest of these sites": {"r²SCAN": "Mo site", "PBEsol": "Mo site", "RPBE": "Mo site", "optB86b-vdW": "Mo site"}, "each route's highest saddle over the guest on its lowest site, eV": {"as an interstitial": {"r²SCAN": 10.81, "PBEsol": 11.09, "RPBE": 10.39, "optB86b-vdW": 10.76}, "by Mo vacancies": {"r²SCAN": 8.66, "PBEsol": 9.1, "RPBE": 8.23, "optB86b-vdW": 8.79}, "by C vacancies": {"r²SCAN": 11.07, "PBEsol": 11.13, "RPBE": 10.25, "optB86b-vdW": 10.9}}, "lowest of these routes": {"r²SCAN": "by Mo vacancies", "PBEsol": "by Mo vacancies", "RPBE": "by Mo vacancies", "optB86b-vdW": "by Mo vacancies"}}}, "notes_on_the_results": {"doubts": ["The route by C vacancies has doubts, which its own record lists."]}, "run_times": ["r²SCAN relaxation of the perfect supercell, in our DFT code (128 atoms): 54 s on 16 vCPUs (AMD EPYC).", "r²SCAN single points at the full cutoff, on the fine mesh with a search for lower electronic states, and on the coarse mesh, in our DFT code, 8 runs (128 to 129 atoms): 33 to 47 s each on one H100.", "single points in PBEsol, RPBE, optB86b-vdW, in our DFT code, 4 runs (128 to 129 atoms): 10 to 36 s each on one H100.", "relaxations of a reference crystal or molecule in each functional, in our DFT code, 8 runs (1 to 8 atoms): 9 to 29 s each on 8 vCPUs (AMD EPYC, AMD EPYC 9755, Intel Xeon, Intel Xeon 6975P-C).", "a search for single sites' forms with the learned potential PET-OMat-S 1.0, which only proposes structures, 2 runs (128 atoms): 52 to 101 s each on 4 vCPUs (AMD EPYC).", "r²SCAN relaxations of one site, in our DFT code, 2 runs (128 atoms): 220 to 319 s each on 8 vCPUs (AMD EPYC 9755).", "a search for forms and paths with the learned potential PET-OMat-S 1.0, which only proposes structures (129 atoms): 4,576 s on 8 vCPUs (Intel Xeon).", "a stretch of the search for the lowest path, which is many r²SCAN relaxations and elastic bands, in our DFT code (129 atoms): 641 s on one H100."]}